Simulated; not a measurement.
{"formula": "Zr3Co3Ga", "space_group": "Cmcm", "property": "relaxed structure and formation energy", "method": {"name": "r²SCAN", "program": "dft", "known_error": "On alloys and other crystals with few anions or none in our tests, it missed measured formation enthalpies by 0.05 eV per atom and volumes by 1.5% on average. Its competing phases and elements may have used any of our builds. Put on one zero, their energies agreed within 0.13 meV per atom in nine of ten, but about one magnetic run in fifty ended in another state."}, "notes": ["A learned potential took the relaxation's first steps, and DFT finished it. No distortion of lower symmetry was looked for, except any that an order of spins or orbitals brings, so the crystal may be unstable against one.", "The hull is built from a list of measured and predicted phases of these elements, in the same method. Most of those were relaxed by a learned potential and then loosely by DFT, which in a few left the potential's cell as it was.", "In our tests the cohesive energies of 22 transition metals missed by 0.4 eV per atom on average, and a compound carries its elements' errors in proportion.", "The states at the Fermi level are averaged over about 0.1 eV.", "A label such as Zr1 counts that element's sites, in the structure's order.", "The formation energy is relative to ω-Zr (lower in r²SCAN than its usual form), ferromagnetic fcc Co (lower in r²SCAN than its usual form) and α-Ga.", "Our list of phases has no other structure of this formula, so none was compared.", "r²SCAN puts the magnetic metals Cr, Fe and Co too low in energy beside many of their compounds, so one that has been made can seem unstable, most of all where that element is among its competing phases. In our tests, the formation energies of CoSb, Co₂P, Zr₂Co, HfCo₂, FeGe, FeSi and Cr₃Si lay about 0.1 to 0.2 eV per atom above measured ones, but those of Pt's alloys with Cr or Fe (CrPt₃, FePt, FePt₃ and Fe₃Pt) lay about as far below."], "structure": {"cell": {"a": 4.003, "b": 9.091, "c": 12.198}, "sites": [["Zr", "4c", 0, 0.0121, 0.25], ["Zr", "8f", 0, 0.298, 0.1052], ["Co", "4c", 0, 0.74, 0.25], ["Co", "8f", 0, 0.4092, 0.5935], ["Ga", "4a", 0, 0, 0]], "relaxed_in": "r²SCAN", "before_relaxation": {"source": "a calculated one from the Alexandria database", "space_group": "Cmcm", "cell": {"a": 3.993, "b": 9.248, "c": 12.277}, "sites": [["Zr", "4c", 0, 0.0117, 0.25], ["Zr", "8f", 0, 0.2974, 0.1051], ["Co", "4c", 0, 0.7385, 0.25], ["Co", "8f", 0, 0.4108, 0.5949], ["Ga", "4a", 0, 0, 0]]}}, "values": {"formation_energy_eV_per_atom": -0.323, "energy_above_hull_meV_per_atom": 86, "cohesive_energy_eV_per_atom": 5.19, "band_gap_eV": 0.0, "states_at_fermi_level_per_eV_per_atom": 0.68, "unenhanced_sommerfeld_coefficient_mJ_per_K2_per_mol_of_atoms": 1.6, "density_g_per_cm3": 7.78, "volume_Å3_per_atom": 15.85, "magnetic_order": "none", "dimensions_of_bonding": 3, "is_polar": false, "nearest_neighbours_Å": {"Co–Co": 2.34, "Co–Ga": 2.45, "Zr–Co": 2.47}, "neighbours": {"Zr1": "7 Co (1 at 2.47, 4 at 2.86 and 2 at 2.88 Å), 2 Ga at 3.05 Å and 6 Zr (2 at 3.14 and 4 at 3.30 Å)", "Zr2": "6 Co at 2.63 to 2.75 Å, 3 Ga at 3.00 Å and 6 Zr at 3.14 to 3.53 Å", "Co1": "2 Co at 2.34 Å and 7 Zr (1 at 2.47, 4 at 2.72 and 2 at 2.88 Å)", "Co2": "2 Co at 2.34 and 2.82 Å, 2 Ga at 2.45 Å and 6 Zr at 2.63 to 2.86 Å", "Ga": "4 Co at 2.45 Å and 8 Zr (6 at 3.00 and 2 at 3.05 Å) [distorted icosahedron]"}, "lowest_mixture_of_other_formulas": [{"formula": "ZrCo", "space_group": "Pm-3m", "share_of_atoms": 0.571, "formation_energy_eV_per_atom": -0.318, "structure_is_from": "the Materials Project"}, {"formula": "Co2ZrGa", "space_group": "Fm-3m", "share_of_atoms": 0.286, "formation_energy_eV_per_atom": -0.434, "structure_is_from": "the Materials Project"}, {"formula": "ZrGa", "space_group": "I4_1/amd", "share_of_atoms": 0.143, "formation_energy_eV_per_atom": -0.724, "structure_is_from": "the Materials Project"}], "energy_above_that_mixture_meV_per_atom": 86}, "notes_on_the_results": {"notes": ["The relaxed crystal is itself among the listed phases, one from Alexandria.", "No lower state came from starting with parallel or opposed spins."]}, "run_times": {"relaxation_and_ground_state": ["The learned potential PET-OMat, first guess at the structure, which DFT may not use (14 atoms): 8 s on 4 vCPUs (AMD EPYC).", "r²SCAN single point, 3 runs (14 atoms): from 19 s (240 k-points, light settings) to 32 s (48 k-points, spin-polarised) on 4 vCPUs (AMD EPYC), summing to 73 s.", "r²SCAN single point, 9 runs: from 15 s (14 atoms, 384 k-points) to 96 s (28 atoms, 120 k-points, spin-polarised, light settings) on 16 vCPUs (AMD EPYC), summing to 4.9 min.", "r²SCAN relaxation (14 atoms, 160 k-points, 6 steps): 15 s on 16 vCPUs (AMD EPYC).", "r²SCAN single point with band energies (14 atoms, 240 k-points, bands at 208 k-points): 23 s on 16 vCPUs (AMD EPYC).", "Together these used 94 vCPU-minutes."]}}